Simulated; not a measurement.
{"formula": "CaMg7", "space_group": "P-6m2", "property": "electric field gradients and quadrupole couplings", "method": {"name": "r²SCAN", "program": "dft", "known_error": "In our tests on 74 crystals, 83 quadrupole couplings of various elements lay typically 10% from the measured ones, and within 25% four times in five, though small ones can be far off."}, "notes": ["The gradients are for atoms at rest. Vzz is the tensor's principal value of largest size. A coupling is the size of eQVzz/h, for the isotope's tabulated quadrupole moment Q (Stone, IAEA, INDC(NDS)-0833, 2021). A site's number counts its element's sites in the structure's order."], "caution": "Some of these results are doubtful; see the notes after them.", "structure": {"cell": {"a": 6.636, "c": 5.211}, "sites": [["Ca", "1a", 0, 0, 0], ["Mg", "1d", "1/3", "2/3", 0.5], ["Mg", "3j", 0.5037, 0.4963, 0], ["Mg", "3k", 0.8278, 0.1722, 0.5]], "relaxed_in": "r²SCAN", "starting_structure": "a calculated one from the Alexandria database"}, "values": {"sites": {"Ca": {"Vzz_1e21_V_per_m2": 0.98, "asymmetry": 0.0, "isotope": "43Ca", "quadrupole_coupling_size_MHz": 0.963, "highest_NQR_line_MHz": 0.206}, "Mg1": {"Vzz_1e21_V_per_m2": -0.14, "asymmetry": 0.0, "Vzz_axis": "along c", "isotope": "25Mg", "quadrupole_coupling_size_MHz": 0.696, "highest_NQR_line_MHz": 0.209}, "Mg2": {"Vzz_1e21_V_per_m2": -0.47, "asymmetry": 0.92, "Vzz_axis": "at right angles to c (towards a neighbouring Ca)", "isotope": "25Mg", "quadrupole_coupling_size_MHz": 2.24, "highest_NQR_line_MHz": 0.6}, "Mg3": {"Vzz_1e21_V_per_m2": -0.26, "asymmetry": 0.24, "Vzz_axis": "along c", "isotope": "25Mg", "quadrupole_coupling_size_MHz": 1.27, "highest_NQR_line_MHz": 0.375}}}, "ground_state": {"method": "r²SCAN", "program": "dft", "energy_above_hull_meV_per_atom": 66, "magnetic_order": "none"}, "notes_on_the_results": {"notes": ["At Ca, a coarser mesh of k-points may change the gradient by up to a quarter, or by 0.04 × 10²¹ V/m² where it is small.", "Where the asymmetry is near 1, Vzz's sign and axis say little."]}, "run_times": {"this_property": ["r²SCAN single point with electric field gradients (8 atoms, 2,352 k-points): 14 s on 16 vCPUs (AMD EPYC).", "r²SCAN single point with electric field gradients (8 atoms, 1,200 k-points): 16 s on 4 vCPUs (AMD EPYC).", "Together these used 4.8 vCPU-minutes."]}}